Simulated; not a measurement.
{"step": "Ir(cod)(Cp)* → Ir(Cp)* + cod*", "covered_by": "NH*, 14 in the cell, or 7.7 a nm²", "abbreviations": {"cod": "1,5-cyclooctadiene, C8H12", "Cp": "cyclopentadienyl, C5H5"}, "face": "Ir(211)", "about": "Part of a network of reactions for the thermal atomic layer deposition of Ir on itself. The slab was cut from the crystal at rev-vdW-DF2's lattice (a = 3.859 Å), and is 8.5 Å thick, with its lowest 50% of atoms held. It has (111) terraces three atoms wide, between (100) steps. In rev-vdW-DF2's tests of this slab with Cl, CO and an adatom, a finer k-mesh than the energies' moved an energy of adsorption by up to 0.008 eV (0.4%), a wider cell (where the site was the same) by 0.009 eV (0.5%), and more held layers by 0.02 eV (1.2%), where the percentages are of those energies' mean size.", "method": "Plane-wave PAW DFT in our DFT code. rev-vdW-DF2 made the structures and vibrations, from starts that learned potentials proposed, and r²SCAN+rVV10, optB88-vdW and RPBE are single points on those structures. optB88-vdW is close kin to rev-vdW-DF2, so their agreement shows little. RPBE has no dispersion, so it binds large fragments too weakly, to the slab and to each other. A star marks what is adsorbed. Energies are electronic, with no zero-point energy unless they say so. PET-MAD ran with D3 dispersion. The slab is Ir120, with its lowest 60 atoms held, in a cell of 1.82 nm² by 30 Å, with a dipole correction. Its k-mesh is 2×2 shifted for structures and 2×2 shifted for energies, which are extrapolated from a Gaussian smearing of 0.2 eV. Each energy had a search for lower electronic states. rev-vdW-DF2's also tested for a magnet, and the other methods have spin only where it found one. In a bond or a structure the slab's atoms are marked (s) and the layer's (l), and z is from the slab's highest atom under the layer alone. Atoms count as bonded within 1.22 times the sum of their covalent radii plus 0.1 Å, and hollows of different stacking aren't told apart. Wavenumbers are with the slab held still, so by the reduced mass the stretch of a bond to one of its atoms is too low, by up to about half where that atom is much the lighter. The layer is held still too, so the stretch of a heavy atom's bond to one of its light atoms can be several times too low. The layer's copies are spectators, and whatever the equation names is added to them. Every structure has that same count, which stay whole on the slab but are arranged anew, and its energy is taken against the layer alone, as its own search arranged it, which needn't be the lowest way. What is added can squeeze the spectators into the rest of a small cell, which can cost more than on a wide face at this coverage. Only a metal atom that is added, bare or in a complex, may bond to spectators, and not if one of its ligands is their like. Any other bond to one counts as another species, and so as another step. Whether such a layer would form, or last at a process's temperature, isn't tested here. Each reactant and product is at its lowest found, in a cell of its own with the whole layer. But Ir(cod)(Cp)* was sought by landing the free molecule, so a lower form may lie behind a barrier. A path may pass through such a form, and the values still count from the given one.", "the_layer_alone_in_rev-vdW-DF2": {"copies_by_their_bonds": {"N to 2 Ir": 7, "N to 3 Ir": 7}}, "search": "The learned potential PET-MAD began 64 scans, and refined the lowest. DFT tried 1 of its lowest paths, and a lower one may exist. Moves between sites, of the spectators too, are taken to be faster than the step.", "known_errors": ["Against 15 barriers of small molecules on Ru, Rh, Ir and NiAl, derived from measurements (three are those of functionals that match molecular beams, one of them RPBE), the mean absolute error was 0.41 eV (46% of the mean size) in rev-vdW-DF2, 0.50 (55%) in r²SCAN+rVV10, 0.35 (39%) in optB88-vdW and 0.16 (18%) in RPBE. On average rev-vdW-DF2 put the 7 from the gas 0.56 eV (77%) too low, the 5 splittings on the surface 0.29 eV (31%) too low and the 3 recombinations 0.28 eV (22%) too high. In rev-vdW-DF2, 29 differences between them of over 0.2 eV (0.87 on average) were 58% off, and 86% had the right sign. So rev-vdW-DF2 missed our pass mark (0.2 eV and 25%, with differences under 50% off and 85% right in sign). RPBE met it. Trends between faces are barely tested. No measured case had a halogen, a precursor or a large ligand, or was on Mo or a silicide.", "In all 26 whole reactions that were checked against tabulated enthalpies (of metal halides, carbonyls and RuO₄), all four methods put the way from the gaseous precursor to the film too far uphill, by a mean 1.6 to 1.9 eV a molecule (47% to 57% of the mean size). Their spread doesn't show this error, and how it's shared among the steps is unknown.", "That check is of clean faces. Among spectators only two values were checked, water's binding among O on Ru and CO's barrier to burning among O on Rh (with 0.44 of a layer, against the measured 0.5), and the mean absolute error was 0.18 eV (20% of the mean size) in rev-vdW-DF2, 0.33 (37%) in r²SCAN+rVV10, 0.18 (21%) in optB88-vdW and 0.27 (30%) in RPBE. These are too few for a pass.", "A lower arrangement may exist. A fragment that is no step's reactant has seldom had such a start.", "Of 161 random states and tops on covered faces, a search twice as long from another seed found one lower by over 0.1 eV for 29 (18%), by 1.12 eV at most, and only a higher one for 25. It found one for 1 of the 2 that had none.", "In 14 random cases with no spin in the narrower cells, VASP's r²SCAN+rVV10 gave the saddles' heights over their two ends within 0.008 eV of this program's on average (1.0% of their mean size), and 0.04 eV at worst."], "outcome": "The top is a saddle that was converged on DFT's forces, with a negative curvature along its mode. DFT relaxations from its two sides gave the structures before and after it. Those could stop at 0.05 eV/Å, so either may be a shelf and no true minimum. It's the highest point of a path of several stages, not all of which DFT followed. The reactants are still whole on both sides of this saddle, so it only changes how they're bound. A further search went on from there towards the products, and its top lies 1.02 eV lower in rev-vdW-DF2.", "top_above_the_reactants_eV": {"covered": {"rev-vdW-DF2": 2.45, "r²SCAN+rVV10": 2.94, "optB88-vdW": 2.05, "RPBE": 0.2, "range": "2.74 eV, 143% of their mean size (0.89 eV without RPBE)"}, "clean": {"rev-vdW-DF2": 0.48, "r²SCAN+rVV10": 0.44, "optB88-vdW": 0.54, "RPBE": 0.25}}, "top_above_the_free_molecule_eV": {"covered": {"rev-vdW-DF2": 1.39, "r²SCAN+rVV10": 1.23, "optB88-vdW": 1.05, "RPBE": 2.69, "range": "1.64 eV, 103% of their mean size (0.34 eV without RPBE)", "signs": "agree"}, "clean": {"rev-vdW-DF2": -3.76, "r²SCAN+rVV10": -4.5, "optB88-vdW": -3.51, "RPBE": -0.61}}, "rise_of_the_top_from_the_clean_face_eV": {"rev-vdW-DF2": 5.15, "r²SCAN+rVV10": 5.73, "optB88-vdW": 4.56, "RPBE": 3.3, "range": "2.43 eV, 52% of their mean size (1.17 eV without RPBE)", "signs": "agree"}, "rates": {"about": "By transition-state theory, at kT/h over the highest in free energy of the top and the two sides, with no tunnelling, diffusion or count of equivalent paths. Where two fragments meet, a constant is per site, and is to be multiplied by both coverages. The adsorbate's atoms vibrate harmonically on a rigid slab, with imaginary modes and those under 50 cm⁻¹ raised to that, which understates the entropy of what is loosely bound. They leave out the layer's own vibrations and the entropy of its arrangements. The products apart have no energy here, so no rise to them is counted.", "°C": [200, 300, 400], "forward": {"rev-vdW-DF2_zero_point_change_to_the_top_eV": -0.07, "rev-vdW-DF2_prefactor_over_the_top_at_300_°C_per_s": "1.6e+15", "log10_rate_constant_per_s": {"rev-vdW-DF2": [-10.2, -5.7, -2.5], "r²SCAN+rVV10": [-15.5, -10.0, -6.2], "optB88-vdW": [-6.1, -2.2, 0.4], "RPBE": [13.0, 13.1, 13.1], "range": [28.5, 23.1, 19.3], "range_without_RPBE": [9.4, 7.8, 6.6]}}, "from_the_gas": {"about": "Of an ideal gas that is trapped at every collision, and then either leaves or takes this step, on 15 sites a nm². It assumes a free way to where the path begins, which may be a ready hole in the layer, so the real chance may be orders of magnitude lower.", "collisions_per_site_and_s_at_10_Pa": [4200.0, 3800.0, 3500.0], "log10_chance_per_collision_if_the_way_in_is_free": {"rev-vdW-DF2": [-19.1, -16.4, -14.5], "r²SCAN+rVV10": [-17.5, -15.0, -13.3], "optB88-vdW": [-15.5, -13.4, -11.9], "RPBE": [-33.7, -28.8, -25.3], "range": [18.2, 15.4, 13.4], "range_without_RPBE": [3.6, 3.0, 2.6]}}}, "in_rev-vdW-DF2": {"apart": {"Ir(cod)(Cp)*": "Ir to 3 Ir; C to 1 Ir (×4)"}, "along_the_path": {"before": {"eV_against_the_top_on_the_structures_mesh": -2.11, "parting_Ir1–C14_Å": 2.13, "bonded": "no bond to the slab"}, "top": {"eV_against_the_top_on_the_structures_mesh": 0.0, "parting_Ir1–C14_Å": 2.09, "bonded": "it lies clear of the slab"}, "after": {"eV_against_the_top_on_the_structures_mesh": -1.07, "parting_Ir1–C14_Å": 2.17, "bonded": "Ir to 2 Ir"}}, "at_the_top": {"bonds_to_the_slab_Å": "none, and the nearest contact is 2.85 Å", "own_bonds_Å": {"C2–C4": 1.34, "C4–C6": 1.5, "C6–C9": 1.54, "Ir1–C12": 2.09, "C9–C12": 1.52, "Ir1–C14": 2.09, "C12–C14": 1.47, "C14–C16": 1.53, "C2–C19": 1.5, "C16–C19": 1.54, "Ir1–C22": 2.26, "Ir1–C24": 2.16, "C22–C24": 1.44, "Ir1–C26": 2.26, "C24–C26": 1.46, "Ir1–C28": 2.21, "C26–C28": 1.41, "Ir1–C30": 2.14, "C22–C30": 1.42, "C28–C30": 1.47}, "bader_charge_e": -0.02, "bader_charges_e": {"Ir1": 0.39, "C2": -0.04, "C4": -0.03, "C6": 0.05, "C9": 0.07, "C12": -0.19, "C14": -0.19, "C16": 0.05, "C19": 0.05, "C22": -0.09, "C24": -0.1, "C26": -0.08, "C28": -0.08, "C30": -0.08}, "work_function_eV": {"the_layer_alone": 3.64, "with_it": 3.71}, "wavenumbers_cm-1": "104i 22 27 37 42 46 57 74 86 107 139 173 207 259 298 306 315 345 388 417 446 465 496 547 553 618 666 714 740 744 779 783 786 801 826 845 855 860 877 880 912 941 957 971 981 993 1005 1009 1025 1033 1061 1083 1095 1140 1169 1179 1198 1215 1233 1254 1283 1301 1311 1312 1319 1339 1339 1350 1367 1387 1410 1420 1425 1426 1459 1640 2870 2875 2896 2909 2917 2927 2938 2941 2952 2999 3016 3039 3091 3125 3137 3150 3158", "to_the_nearest_spectators_Å": ["C12–H(l) 2.51", "H27–N(l) 2.73", "Ir1–H(l) 2.76"], "structure_Å": "Ir1 0.00 0.00 3.69; C2 -2.47 -0.05 5.66; H3 -2.10 -0.74 6.43; C4 -2.24 1.26 5.86; H5 -1.65 1.54 6.74; C6 -2.65 2.39 4.97; H7 -2.86 3.28 5.59; H8 -3.59 2.15 4.45; C9 -1.58 2.78 3.93; H10 -2.00 3.59 3.30; H11 -0.71 3.22 4.45; C12 -1.09 1.66 3.03; H13 -0.52 2.09 2.19; C14 -1.78 0.41 2.67; H15 -1.60 0.12 1.62; C16 -3.15 -0.07 3.14; H17 -3.51 -0.82 2.41; H18 -3.88 0.76 3.06; C19 -3.22 -0.71 4.54; H20 -2.82 -1.74 4.45; H21 -4.28 -0.83 4.83; C22 2.02 -0.03 4.71; H23 2.64 0.85 4.88; C24 1.98 -0.85 3.54; H25 2.59 -0.72 2.64; C26 1.08 -1.98 3.76; H27 0.91 -2.78 3.05; C28 0.43 -1.74 4.98; H29 -0.35 -2.36 5.42; C30 0.96 -0.49 5.54; H31 0.64 -0.06 6.49; H(l) -2.43 2.30 1.00; N(l) 2.86 -3.40 1.24; H(l) 1.68 1.62 2.22"}}, "notes": ["On the clean face, the Ir–C distance is already 2.70 Å in the minimum before the saddle, which is past what counts as a bond.", "The two faces' tops are bound in unlike ways, so their difference includes a change of path.", "In RPBE the reactant lies above the free molecule at this structure, so barriers and rates from that state mean little there."], "doubts": ["Some of these results are doubtful; see the notes after them."], "notes_on_the_results": {"doubts": ["Ir(cod)(Cp)* has a ring that lies on the surface, and holds its Ir by only one carbon, so it's well on the way to splitting.", "Ir(cod)(Cp)* on the clean face has a ring that lies on the slab, and holds its Ir by only one carbon, so it's well on the way to splitting."]}, "run_times": ["a search for a fragment's layers with the learned potential PET-MAD (200 atoms): 4,865 s on 16 vCPUs (AMD EPYC).", "anneals by molecular dynamics, and relaxations with a learned potential, and not DFT (148 atoms): 34 s on one shared H100.", "relaxations with a learned potential, and not DFT (148 atoms): 1 s on one shared H100.", "rev-vdW-DF2 relaxation of a slab in our DFT code, 4 runs (148 atoms): 391 to 1,111 s each on 16 vCPUs (AMD EPYC, Intel Xeon).", "rev-vdW-DF2 single point on a slab in our DFT code, with a search for lower electronic states, 4 runs (148 to 179 atoms): 142 to 1,192 s each on 16 vCPUs (Intel Xeon).", "a search for a fragment's poses with the learned potential PET-MAD (151 atoms): 768 s on 16 vCPUs (AMD EPYC).", "a search for a step's saddles with the learned potential PET-MAD, 3 runs (151 to 179 atoms): 5,900 to 9,362 s each on 16 vCPUs (Intel Xeon).", "a search for a fragment's poses among spectators with the learned potential PET-MAD (179 atoms): 1,226 s on 16 vCPUs (AMD EPYC).", "rev-vdW-DF2 search for a saddle and its ends in our DFT code, with the learned potential PET-MAD choosing the steps, 2 runs (179 atoms): 8,047 to 12,777 s each on 16 vCPUs (Intel Xeon).", "r²SCAN+rVV10 single point on a slab in our DFT code, with a search for lower electronic states, 2 runs (148 to 179 atoms): 290 to 551 s each on 16 vCPUs (AMD EPYC, Intel Xeon).", "optB88-vdW single point on a slab in our DFT code, with a search for lower electronic states, 2 runs (148 to 179 atoms): 159 to 268 s each on 16 vCPUs (Intel Xeon).", "RPBE single point on a slab in our DFT code, with a search for lower electronic states, 2 runs (148 to 179 atoms): 105 to 217 s each on 16 vCPUs (Intel Xeon).", "rev-vdW-DF2 force constants of an adsorbate by finite differences in our DFT code, 6 runs (179 atoms): 2,322 to 5,428 s each on 16 vCPUs (Intel Xeon)."]}